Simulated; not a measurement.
{"formula": "CsPu3O9", "space_group": "P-1", "property": "electric field gradients and quadrupole couplings", "method": {"name": "r²SCAN+U (U = 1 eV on Pu)", "program": "dft", "known_error": "In our tests on 74 crystals, none a known magnet or with a U, 83 quadrupole couplings lay typically 10% from the measured ones, but small ones can be far off, and in four salts with nearly degenerate d orbitals Fe's Mössbauer splittings were mostly 1.6 to 3 times too large."}, "notes": ["The gradients are for atoms at rest. Vzz is the tensor's principal value of largest size. A coupling is the size of eQVzz/h, for the isotope's tabulated quadrupole moment Q (Stone, IAEA, INDC(NDS)-0833, 2021). A site's number counts its element's sites in the structure's order.", "Spin–orbit coupling is left out, which can move the gradients at and beside Pu. In our tests it moved some heavy elements' by next to nothing, and Bi's in Bi₂Se₃ by over half.", "The gradients are those of the magnetic state, whose order, uneven filling of the orbitals or slight distortion can give a site a gradient or an asymmetry that the structure's symmetry forbids. Where it makes a site's atoms differ, the largest is given. An NQR line leaves out the hyperfine field of that order, which would split it.", "The remaining notes are on the crystal's structure and ground state.", "With spin–orbit coupling a gap in r²SCAN+U is usually too narrow, so it needn't be nearer the real one than the gap without.", "r²SCAN+U can choose the wrong magnetic order, or give one to a crystal that really has none.", "With a U, an order of the f orbitals can distort a crystal far more than it really does."], "caution": "Some of these results are doubtful; see the notes after them.", "structure": {"cell": {"a": 7.939, "b": 7.98, "c": 8.137, "alpha": 89.66, "beta": 87.97, "gamma": 60.35}, "sites": [["Cs", "2i", 0.4937, 0.4936, 0.2484], ["Pu", "1a", 0, 0, 0], ["Pu", "1b", 0, 0, 0.5], ["Pu", "1c", 0, 0.5, 0], ["Pu", "1d", 0.5, 0, 0], ["Pu", "1f", 0.5, 0, 0.5], ["Pu", "1g", 0, 0.5, 0.5], ["O", "2i", 0.0559, 0.016, 0.7564], ["O", "2i", 0.073, 0.4892, 0.2788], ["O", "2i", 0.0894, 0.6759, 0.9622], ["O", "2i", 0.0894, 0.6958, 0.5328], ["O", "2i", 0.2603, 0.9191, 0.4454], ["O", "2i", 0.2613, 0.9079, 0.0462], ["O", "2i", 0.308, 0.2713, 0.9534], ["O", "2i", 0.3249, 0.2584, 0.5452], ["O", "2i", 0.4847, 0.0764, 0.2263]], "relaxed_in": "r²SCAN+U (U = 1 eV on Pu)", "starting_structure": "a calculated one from the Alexandria database"}, "values": {"sites": {"Cs": {"Vzz_1e21_V_per_m2": 9.17, "asymmetry": 0.2, "isotope": "133Cs", "quadrupole_coupling_size_MHz": 0.761, "highest_NQR_line_MHz": 0.162}, "Pu1": {"Vzz_1e21_V_per_m2": null}, "Pu2": {"Vzz_1e21_V_per_m2": null}, "Pu3": {"Vzz_1e21_V_per_m2": null}, "Pu4": {"Vzz_1e21_V_per_m2": null}, "Pu5": {"Vzz_1e21_V_per_m2": null}, "Pu6": {"Vzz_1e21_V_per_m2": null}, "O1": {"Vzz_1e21_V_per_m2": 4.94, "asymmetry": 0.88, "Vzz_axis": "towards a neighbouring Pu", "isotope": "17O", "quadrupole_coupling_size_MHz": 3.06, "highest_NQR_line_MHz": 0.825}, "O2": {"Vzz_1e21_V_per_m2": 5.74, "asymmetry": 0.67, "Vzz_axis": "towards a neighbouring Pu", "isotope": "17O", "quadrupole_coupling_size_MHz": 3.56, "highest_NQR_line_MHz": 0.993}, "O3": {"Vzz_1e21_V_per_m2": 4.59, "asymmetry": 0.11, "Vzz_axis": "towards a neighbouring Pu", "isotope": "17O", "quadrupole_coupling_size_MHz": 2.84, "highest_NQR_line_MHz": 0.849}, "O4": {"Vzz_1e21_V_per_m2": 4.67, "asymmetry": 0.89, "Vzz_axis": "at 14° to its shortest bond (to Pu)", "isotope": "17O", "quadrupole_coupling_size_MHz": 2.89, "highest_NQR_line_MHz": 0.779}, "O5": {"Vzz_1e21_V_per_m2": 5.2, "asymmetry": 0.12, "Vzz_axis": "towards a neighbouring Pu", "isotope": "17O", "quadrupole_coupling_size_MHz": 3.22, "highest_NQR_line_MHz": 0.964}, "O6": {"Vzz_1e21_V_per_m2": 5.48, "asymmetry": 0.74, "Vzz_axis": "towards a neighbouring Pu", "isotope": "17O", "quadrupole_coupling_size_MHz": 3.39, "highest_NQR_line_MHz": 0.936}, "O7": {"Vzz_1e21_V_per_m2": 4.83, "asymmetry": 0.9, "Vzz_axis": "towards a neighbouring Pu", "isotope": "17O", "quadrupole_coupling_size_MHz": 2.99, "highest_NQR_line_MHz": 0.804}, "O8": {"Vzz_1e21_V_per_m2": 4.64, "asymmetry": 0.42, "Vzz_axis": "towards a neighbouring Pu", "isotope": "17O", "quadrupole_coupling_size_MHz": 2.87, "highest_NQR_line_MHz": 0.834}, "O9": {"Vzz_1e21_V_per_m2": 5.77, "asymmetry": 0.86, "Vzz_axis": "towards a neighbouring Pu", "isotope": "17O", "quadrupole_coupling_size_MHz": 3.57, "highest_NQR_line_MHz": 0.968}}}, "ground_state": {"method": "r²SCAN+U", "program": "dft", "energy_above_hull_meV_per_atom": 91, "magnetic_order": "ferromagnetic"}, "notes_on_the_results": {"notes": ["In 10²¹ V/m², Vzz comes out as +50.6 (asymmetry 0.85) at Pu1, +68.9 (asymmetry 0.09) at Pu2, +52.0 (asymmetry 0.96) at Pu3, −23.4 (asymmetry 0.77) at Pu4, +56.4 (asymmetry 0.71) at Pu5 and −52.9 (asymmetry 0.89) at Pu6. That isn't given as a value, since the f shell may be partly filled, and this calculation can't be relied on for which of its orbitals are filled.", "By Löwdin's projections, O2's p orbital along the axis of Vzz holds 1.42 electrons, and the two across it 1.58 each on average; O6's p orbital along the axis of Vzz holds 1.43 electrons, and the two across it 1.58 each on average; O9's p orbital along the axis of Vzz holds 1.44 electrons, and the two across it 1.60 each on average. These counts move charge from anions to cations, so they compare only between sites with like neighbours, and to about 0.03 electron. In our tests an imbalance of under 0.2 electron followed the gradient poorly.", "Where the asymmetry is near 1, Vzz's sign and axis say little.", "The remaining notes are on the crystal's structure and ground state.", "The crystal's relaxation began in space group P6/mmm with 13 atoms in the primitive cell, and didn't keep that symmetry.", "The ground state's moments on plutonium are the spins alone, without the orbital moments that spin–orbit coupling brings. The real moments on plutonium, and their order, may be quite different, or they may vanish.", "The electrons with a U may settle in several states, and this is the lowest that a search found in this cell."]}, "run_times": {"this_property": ["r²SCAN+U single point with electric field gradients (26 atoms, 120 k-points, spin-polarised): 7.5 min on 16 vCPUs (Intel Xeon).", "r²SCAN+U single point (26 atoms, 120 k-points, spin-polarised): 9.0 min on 16 vCPUs (Intel Xeon).", "Together these used 4.4 vCPU-hours."]}}